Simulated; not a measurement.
{"formula": "K2Y4Cu4Se9", "space_group": "C2/m", "property": "surface energy and band edges", "of": {"face": "(0 0 1)", "termination": "Cu, with Se at 0.73 Å beneath it as cut"}, "method": {"name": "r²SCAN on a slab, with HSE06 for the band edges that are marked so", "program": "dft", "known_error": "In our tests on ten faces, ionisation energies were on average 0.4 eV off in HSE06 and 0.8 in r²SCAN, and up to 1.1 and 1.7 too low (MgO), and seven faces' affinities 0.3 and 0.4 eV off on average, and up to 0.9 and 1.2; the surface energy is untested."}, "notes": ["The cut breaks 6.8 Cu–Se (2.50 Å) and 6.8 Y–Se (2.84 Å) bonds per nm², besides 13.7 Y–Cu (3.31 Å) and 3.4 Cu–Cu (2.56 Å) contacts, for the two new faces together.", "The slab is bare and stoichiometric. A learned potential (PET-OMat) chose its cut and starting positions, from which r²SCAN relaxed it, with its middle held. A reconstruction may have been missed.", "The remaining notes are on the crystal's structure and ground state.", "r²SCAN puts Cu's and Ag's filled d levels too high, so such a compound's gap is typically 0.6 to 1.1 eV too narrow, and can close."], "values": {"surface_energy_J_per_m2": 0.48, "ionisation_energy_eV": 4.83, "electron_affinity_eV": 3.87, "ionisation_energy_hse06_eV": 5.31, "electron_affinity_hse06_eV": 3.73, "gap_at_face_eV": 0.95, "tensile_surface_stress_averaged_over_directions_N_per_m": 1.0, "outer_atoms_move_out_from_slab_middle_A": {"Cu": -0.74}}, "structure": {"cell": {"a": 14.247, "b": 4.1, "c": 16.479, "beta": 109.28}, "sites": [["K", "4i", 0.0321, 0, 0.7679], ["Y", "4i", 0.2333, 0, 0.6041], ["Y", "4i", 0.3449, 0, 0.9445], ["Cu", "4i", 0.2405, 0, 0.2285], ["Cu", "4i", 0.4274, 0, 0.5295], ["Se", "2a", 0, 0, 0], ["Se", "4i", 0.1348, 0, 0.4238], ["Se", "4i", 0.3018, 0, 0.105], ["Se", "4i", 0.3548, 0, 0.7777], ["Se", "4i", 0.392, 0, 0.3704]], "relaxed_in": "r²SCAN", "starting_structure": "a calculated one from the Materials Project", "slab": {"atoms": 38, "thickness_A": 31.1, "surface_cell": {"a": 4.1, "b": 7.41, "gamma": 106.1}}}, "ground_state": {"method": "r²SCAN", "program": "dft", "energy_above_hull_meV_per_atom": 6, "magnetic_order": "none"}, "notes_on_the_results": {"notes": ["Another cut of this face gives 0.41 J/m², as the mean of its two sides.", "Another cut of this face gives 0.45 J/m², as the mean of its two sides."]}, "run_times": {"this_property": ["The learned potential PET-OMat, first guess at the structure, which DFT may not use (19 atoms): 9 s on 4 vCPUs (Intel Xeon).", "The learned potential PET-OMat, screening and relaxations of candidate slabs, 3 runs (at most 128 atoms): from 60 s (1 face) to 11 min (16 faces) on 16 vCPUs, summing to 14 min.", "r²SCAN relaxation in a fixed cell, 2 runs (cell with vacuum): 90 s (38 atoms, 12 k-points, 6 steps) and 1.7 min (76 atoms, 6 k-points, 5 steps) on 16 vCPUs.", "r²SCAN single point, 5 runs: from 44 s (19 atoms, 70 k-points) to 5.6 min (76 atoms, 8 k-points, cell with vacuum) on 4 vCPUs, summing to 11 min.", "r²SCAN relaxation in a fixed cell, 8 runs (cell with vacuum): from 18 s (19 atoms, 18 k-points, 5 steps) to 2.1 min (114 atoms, 6 k-points, 5 steps) on 16 vCPUs, summing to 6.5 min.", "r²SCAN single point, 9 runs (cell with vacuum): from 16 s (38 atoms, 8 k-points) to 1.9 min (38 atoms, 28 k-points) on 16 vCPUs, summing to 9.1 min.", "r²SCAN single point, 6 runs (19 atoms, cell with vacuum): from 26 s (16 k-points) to 77 s (28 k-points) on 4 vCPUs (Intel Xeon), summing to 5.3 min.", "r²SCAN single point with band energies, 5 runs (cell with vacuum): from 77 s (38 atoms, 28 k-points, bands at 32 k-points) to 11 min (114 atoms, 8 k-points, bands at 17 k-points) on 16 vCPUs, summing to 20 min.", "r²SCAN single point with band energies, 2 runs (19 atoms, bands at 1 k-point): 58 s (40 k-points) and 66 s (54 k-points) on 4 vCPUs (Intel Xeon).", "HSE06 single point (19 atoms, 40 k-points): 22 s on 32 vCPUs (AMD EPYC).", "HSE06 single point, 5 runs (cell with vacuum): from 51 s (19 atoms, 16 k-points) to 3.6 min (38 atoms, 8 k-points) on 16 vCPUs (AMD EPYC), summing to 8.7 min.", "Together these used 18 vCPU-hours.", "These runs were for 5 cuts of its faces together."]}}